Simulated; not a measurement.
{"step": "Rh(EtCp)(cod)* + O* → Rh(EtCp)* + cyclo[CH(O)CH2CH2CHCHCH2CH2CH]*", "covered_by": "O*, 12 in the cell, or 7.6 a nm²", "abbreviations": {"EtCp": "ethylcyclopentadienyl, C7H9", "cod": "1,5-cyclooctadiene, C8H12"}, "face": "Rh(111)", "about": "Part of a network of reactions for the thermal atomic layer deposition of Rh on itself. The slab was cut from the crystal at rev-vdW-DF2's lattice (a = 3.811 Å), and is 6.6 Å thick, with its lowest 50% of atoms held. In rev-vdW-DF2's tests of this slab with Cl, CO and an adatom, a finer k-mesh than the energies' moved an energy of adsorption by up to 0.01 eV (0.6%), a wider cell (where the site was the same) by 0.04 eV (2.1%), and more held layers by 0.06 eV (3.0%), where the percentages are of those energies' mean size. The clean slab has no moment in rev-vdW-DF2, but r²SCAN+rVV10 has a magnetic state that is 3 meV an atom lower, which isn't used.", "method": "Plane-wave PAW DFT in our DFT code. rev-vdW-DF2 made the structures and vibrations, from starts that learned potentials proposed, and r²SCAN+rVV10, optB88-vdW and RPBE are single points on those structures. optB88-vdW is close kin to rev-vdW-DF2, so their agreement shows little. RPBE has no dispersion, so it binds large fragments too weakly, to the slab and to each other. A star marks what is adsorbed. Energies are electronic, with no zero-point energy unless they say so. PET-MAD ran with D3 dispersion. The slab is Rh100, with its lowest 50 atoms held, in a cell of 1.57 nm² by 27.5 Å, with a dipole correction. Its k-mesh is 2×2 shifted for structures and 3×3 for energies, which are extrapolated from a Gaussian smearing of 0.2 eV. Each energy had a search for lower electronic states. rev-vdW-DF2's also tested for a magnet, and the other methods have spin only where it found one. In a bond or a structure the slab's atoms are marked (s) and the layer's (l), and z is from the slab's highest atom under the layer alone. Atoms count as bonded within 1.22 times the sum of their covalent radii plus 0.1 Å, and hollows of different stacking aren't told apart. Wavenumbers are with the slab held still, so by the reduced mass the stretch of a bond to one of its atoms is too low, by up to about half where that atom is much the lighter. The layer is held still too, so the stretch of a heavy atom's bond to one of its light atoms can be several times too low. The layer's copies are spectators, and whatever the equation names is added to them. Every structure has that same count, which stay whole on the slab but are arranged anew, and its energy is taken against the layer alone, as its own search arranged it, which needn't be the lowest way. What is added can squeeze the spectators into the rest of a small cell, which can cost more than on a wide face at this coverage. Only a metal atom that is added, bare or in a complex, may bond to spectators, and not if one of its ligands is their like. Any other bond to one counts as another species, and so as another step. Whether such a layer would form, or last at a process's temperature, isn't tested here. Each reactant and product is at its lowest found, in a cell of its own with the whole layer. But Rh(EtCp)(cod)* was sought by landing the free molecule, so a lower form may lie behind a barrier. A path may pass through such a form, and the values still count from the given one.", "the_layer_alone_in_rev-vdW-DF2": {"copies_by_their_bonds": {"O to 3 Rh": 12}}, "search": "The learned potential PET-MAD began 64 scans, and refined the lowest. DFT tried 2 of its lowest paths, and a lower one may exist. Moves between sites, of the spectators too, are taken to be faster than the step.", "known_errors": ["Against 15 barriers of small molecules on Ru, Rh, Ir and NiAl, derived from measurements (three are those of functionals that match molecular beams, one of them RPBE), the mean absolute error was 0.41 eV (46% of the mean size) in rev-vdW-DF2, 0.50 (55%) in r²SCAN+rVV10, 0.35 (39%) in optB88-vdW and 0.16 (18%) in RPBE. On average rev-vdW-DF2 put the 7 from the gas 0.56 eV (77%) too low, the 5 splittings on the surface 0.29 eV (31%) too low and the 3 recombinations 0.28 eV (22%) too high. In rev-vdW-DF2, 29 differences between them of over 0.2 eV (0.87 on average) were 58% off, and 86% had the right sign. So rev-vdW-DF2 missed our pass mark (0.2 eV and 25%, with differences under 50% off and 85% right in sign). RPBE met it. Trends between faces are barely tested. No measured case had a halogen, a precursor or a large ligand, or was on Mo or a silicide.", "In all 26 whole reactions that were checked against tabulated enthalpies (of metal halides, carbonyls and RuO₄), all four methods put the way from the gaseous precursor to the film too far uphill, by a mean 1.6 to 1.9 eV a molecule (47% to 57% of the mean size). Their spread doesn't show this error, and how it's shared among the steps is unknown.", "That check is of clean faces. Among spectators only two values were checked, water's binding among O on Ru and CO's barrier to burning among O on Rh (with 0.44 of a layer, against the measured 0.5), and the mean absolute error was 0.18 eV (20% of the mean size) in rev-vdW-DF2, 0.33 (37%) in r²SCAN+rVV10, 0.18 (21%) in optB88-vdW and 0.27 (30%) in RPBE. These are too few for a pass.", "A lower arrangement may exist. A fragment that is no step's reactant has seldom had such a start.", "Of 161 random states and tops on covered faces, a search twice as long from another seed found one lower by over 0.1 eV for 29 (18%), by 1.12 eV at most, and only a higher one for 25. It found one for 1 of the 2 that had none.", "In 14 random cases with no spin in the narrower cells, VASP's r²SCAN+rVV10 gave the saddles' heights over their two ends within 0.008 eV of this program's on average (1.0% of their mean size), and 0.04 eV at worst."], "outcome": "On the lowest proposed path DFT couldn't converge this step's saddle, so the barrier is only an estimate, which may be too high or too low. The top is no stationary point: DFT relaxed it with its reacting coordinates held where PET-MAD's path was highest, and with springs on any other bond within the adsorbate that was about to part. Its distances from the slab were held too, as a first relaxation slid away from that point or was otherwise unsound. ", "in_rev-vdW-DF2": {"apart": {"Rh(EtCp)(cod)*": "it lies clear of the slab", "O*": "O to 3 Rh"}, "at_the_top": {"bonds_to_the_slab_Å": {"O38–Rh(s)": [1.97, 1.99, 1.99]}, "own_bonds_Å": {"C2–C6": 1.53, "Rh1–C9": 2.28, "C6–C9": 1.5, "Rh1–C10": 2.17, "C9–C10": 1.45, "Rh1–C12": 2.21, "C10–C12": 1.44, "Rh1–C14": 2.22, "C12–C14": 1.42, "Rh1–C16": 2.28, "C9–C16": 1.42, "C14–C16": 1.45, "Rh1–C18": 2.31, "Rh1–C20": 2.28, "C18–C20": 1.39, "C20–C22": 1.49, "C22–C25": 1.53, "C25–C28": 1.51, "C28–C30": 1.37, "C30–C32": 1.52, "C18–C35": 1.5, "C32–C35": 1.55}, "bader_charge_e": 0.15, "bader_charges_e": {"Rh1": 0.52, "C2": 0.03, "C6": 0.07, "C9": -0.06, "C10": -0.09, "C12": -0.06, "C14": -0.06, "C16": -0.05, "C18": -0.17, "C20": -0.09, "C22": 0.07, "C25": 0.05, "C28": -0.04, "C30": -0.08, "C32": 0.04, "C35": 0.04, "O38": -0.77}, "work_function_eV": {"the_layer_alone": 6.37, "with_it": 3.98}, "wavenumbers_cm-1": "137i 35 43 50 56 73 75 87 101 103 121 140 154 181 203 230 241 246 269 286 310 345 350 373 376 403 414 421 470 504 507 513 541 604 620 664 684 733 764 783 784 799 814 831 840 868 874 877 885 895 909 944 953 971 979 992 999 1027 1047 1052 1058 1059 1065 1117 1153 1170 1181 1201 1210 1216 1219 1243 1281 1288 1294 1318 1334 1340 1349 1360 1367 1370 1372 1410 1417 1418 1421 1439 1452 1468 1473 1505 1555 2751 2895 2899 2920 2937 2948 2951 2958 2960 2971 3013 3015 3024 3027 3053 3060 3110 3116 3136 3150 3153", "to_the_nearest_spectators_Å": ["H36–O(l) 2.23", "H17–O(l) 2.51", "H37–O(l) 2.72"]}}, "notes": ["Rh(EtCp)(cod)* is bound differently on the clean face (C to 1 Rh (×2)), so the two faces' values are of unlike states.", "Some of the clean face's values are from a cell of another width."], "doubts": ["Some of these results are doubtful; see the notes after them."], "notes_on_the_results": {"doubts": ["Rh(EtCp)(cod)* has no bond to the surface, but a Bader charge of +0.60 e in rev-vdW-DF2. The energy of such a transfer of charge depends on the cell's area, and these functionals tend to overstate it."]}, "run_times": ["a search for a fragment's layers with the learned potential PET-MAD (133 atoms): 1,316 s on 16 vCPUs (AMD EPYC).", "anneals by molecular dynamics, and relaxations with a learned potential, and not DFT (112 atoms): 91 s on one shared H100.", "relaxations with a learned potential, and not DFT (112 atoms): 1 s on one shared H100.", "rev-vdW-DF2 relaxation of a slab in our DFT code, 5 runs (112 atoms): 83 to 274 s each on 16 vCPUs (AMD EPYC, Intel Xeon).", "rev-vdW-DF2 single point on a slab in our DFT code, with a search for lower electronic states, 3 runs (112 atoms): 72 to 828 s each on 16 vCPUs (AMD EPYC).", "a search for a fragment's poses with the learned potential PET-MAD (137 atoms): 1,999 s on 16 vCPUs (Intel Xeon).", "a search for a step's saddles with the learned potential PET-MAD, 2 runs (138 to 150 atoms): 7,168 to 7,831 s each on 16 vCPUs (Intel Xeon).", "a search for a fragment's poses among spectators with the learned potential PET-MAD (149 atoms): 490 s on 16 vCPUs (AMD EPYC).", "rev-vdW-DF2 search for a saddle and its ends in our DFT code, with the learned potential PET-MAD choosing the steps (150 atoms): 38,713 s on 16 vCPUs (Intel Xeon).", "r²SCAN+rVV10 single point on a slab in our DFT code, with a search for lower electronic states, 2 runs (112 to 150 atoms): 408 to 1,071 s each on 16 vCPUs (AMD EPYC, Intel Xeon).", "optB88-vdW single point on a slab in our DFT code, with a search for lower electronic states, 2 runs (112 to 150 atoms): 104 to 378 s each on 16 vCPUs (AMD EPYC, Intel Xeon).", "RPBE single point on a slab in our DFT code, with a search for lower electronic states, 2 runs (112 to 150 atoms): 100 to 269 s each on 16 vCPUs (AMD EPYC, Intel Xeon).", "rev-vdW-DF2 relaxation of a held top in our DFT code, with the learned potential PET-MAD choosing the steps (150 atoms): 1,052 s on 16 vCPUs (Intel Xeon).", "rev-vdW-DF2 single point on a slab in our DFT code, with a search for lower electronic states (150 atoms): 573 s on 32 vCPUs (Intel Xeon).", "a run of our DFT code that needed more memory, 7 runs (150 atoms): 1,278 to 2,469 s each on 16 vCPUs (Intel Xeon).", "rev-vdW-DF2 force constants of an adsorbate by finite differences in our DFT code, 7 runs (150 atoms): 1,230 to 2,848 s each on 32 vCPUs (AMD EPYC, Intel Xeon)."]}